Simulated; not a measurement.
{"formula": "Ag3NbSe2S2", "space_group": "Cmm2", "property": "Raman spectrum", "method": {"name": "harmonic modes at Γ, from force constants by displacements in r²SCAN+rVV10, and Born charges and Raman tensors by perturbation theory in r²SCAN, with Placzek's formula for a powder's areas at 532 nm and 300 K, off resonance", "program": "The DFT code, with our own scripts for the modes, their symmetries and their areas", "known_error": "In our tests on 40 insulators, half of 110 measured Raman lines were met within 1.4%, and nine in ten within 7%; the line of largest area was the one that is measured strongest in 8 of 10 crystals (whose spectra we took from memory), and no efficiency was set against a measured one."}, "notes": ["Strongest means of largest area. Widths aren't calculated, and a narrow line may stand taller.", "Only a few kinds of bond are examined in naming a mode's motion, so it may also stretch others.", "Stability away from Γ wasn't calculated.", "The remaining notes are on the crystal's structure and ground state.", "r²SCAN+rVV10 puts Cu's and Ag's filled d levels too high, so such a compound's gap is typically 0.6 to 1.1 eV too narrow, and can close."], "caution": "Some of these results are doubtful; see the notes after them.", "structure": {"cell": {"a": 8.347, "b": 8.773, "c": 6.051}, "sites": [["Ag", "2a", 0, 0, 0], ["Ag", "4c", 0.25, 0.25, 0.4981], ["Nb", "2a", 0, 0, 0.4995], ["Se", "4d", 0.2452, 0, 0.7348], ["S", "4e", 0, 0.2163, 0.2748]], "relaxed_in": "r²SCAN+rVV10", "starting_structure": "a calculated one from the Open Quantum Materials Database"}, "values": {"lines_allowed_by_symmetry": 21, "strongest_line_cm-1": 249, "strongest_line_percent_of_area": 18, "strongest_line_efficiency_1e-9_per_cm_per_sr": 610, "total_efficiency_1e-9_per_cm_per_sr": 3300, "lines": [{"frequency_cm-1": 37, "symmetry": "B1", "area_percent_of_strongest": null, "kinetic_energy_and_motion": "Ag 77%, Se 20%"}, {"frequency_cm-1": 38, "symmetry": "A2", "area_percent_of_strongest": null, "kinetic_energy_and_motion": "Ag 81%"}, {"frequency_cm-1": 39, "symmetry": "B2", "area_percent_of_strongest": null, "kinetic_energy_and_motion": "Ag 87%"}, {"frequency_cm-1": 102, "symmetry": "B1", "area_percent_of_strongest": 15, "kinetic_energy_and_motion": "Ag 93%"}, {"frequency_cm-1": 103, "symmetry": "B2", "area_percent_of_strongest": 27, "kinetic_energy_and_motion": "Ag 86%"}, {"frequency_cm-1": 103, "symmetry": "A1", "area_percent_of_strongest": 21, "kinetic_energy_and_motion": "Ag 90%"}, {"frequency_cm-1": 122, "symmetry": "B1", "area_percent_of_strongest": 23, "kinetic_energy_and_motion": "Se 42%, Ag 36%, Nb 22%"}, {"frequency_cm-1": 125, "symmetry": "A1", "area_percent_of_strongest": 28, "kinetic_energy_and_motion": "Ag 37%, Se 30%, Nb 25%"}, {"frequency_cm-1": 134, "symmetry": "B2", "area_percent_of_strongest": 13, "kinetic_energy_and_motion": "Ag 48%, Nb 31%, S 21%"}, {"frequency_cm-1": 162, "symmetry": "A2", "area_percent_of_strongest": 35, "kinetic_energy_and_motion": "Se 84%, Ag 16%"}, {"frequency_cm-1": 165, "symmetry": "B1", "area_percent_of_strongest": "<1", "kinetic_energy_and_motion": "Se 71%, Ag 27%"}, {"frequency_cm-1": 173, "symmetry": "B2", "area_percent_of_strongest": "<1", "kinetic_energy_and_motion": "Se 65%, Ag 18%"}, {"frequency_cm-1": 176, "symmetry": "A1", "area_percent_of_strongest": 57, "kinetic_energy_and_motion": "Se 82%"}, {"frequency_cm-1": 242, "symmetry": "B2", "area_percent_of_strongest": "<1", "kinetic_energy_and_motion": "S 86%"}, {"frequency_cm-1": 249, "symmetry": "A1", "area_percent_of_strongest": 100, "kinetic_energy_and_motion": "Se 53%, S 23%, Nb 20%; stretches Nb–Se"}, {"frequency_cm-1": 250, "symmetry": "B1", "area_percent_of_strongest": 12, "kinetic_energy_and_motion": "S 64%, Se 17%"}, {"frequency_cm-1": 258, "symmetry": "A2", "area_percent_of_strongest": 77, "kinetic_energy_and_motion": "S 94%"}, {"frequency_cm-1": 277, "symmetry": "A1", "area_percent_of_strongest": 65, "kinetic_energy_and_motion": "S 78%"}, {"frequency_cm-1": 290, "symmetry": "B1", "area_percent_of_strongest": 3, "kinetic_energy_and_motion": "Nb 54%, Se 24%, S 20%; stretches Nb–Se"}, {"frequency_cm-1": 385, "symmetry": "B2", "area_percent_of_strongest": 16, "kinetic_energy_and_motion": "S 65%, Nb 33%; stretches Nb–S"}, {"frequency_cm-1": 386, "symmetry": "A1", "area_percent_of_strongest": 49, "kinetic_energy_and_motion": "S 79%, Nb 20%; stretches Nb–S"}], "optical_modes_by_where_symmetry_allows_them": {"Raman": "3A2", "Raman and infrared": "6A1 + 6B1 + 6B2"}, "mean_electronic_permittivity": 5.19}, "ground_state": {"method": "r²SCAN+rVV10", "program": "dft", "energy_above_hull_meV_per_atom": 60, "magnetic_order": "none"}, "notes_on_the_results": {"notes": ["Its lines under 50 cm⁻¹ aren't counted among the strongest, in the shares or in the efficiencies. They lie close to the laser's own line, and their areas go nearly as the inverse square of an unsure frequency. As calculated, and in percent of the strongest line above 50 cm⁻¹, those areas are under 1 at 37, 4 at 38 and under 1 at 39 cm⁻¹.", "The line at 258 cm⁻¹ is 77% as strong as the strongest, so the calculation's error could make them change places.", "In the vibration at 249 cm⁻¹, with the largest move of an atom taken as 0.1 Å, the first-order changes of length include +0.14 Å for Nb–Se (2.49 Å long), −0.10 to +0.05 Å for Ag–S (2.50 to 2.52 Å long) and +0.03 to +0.04 Å for Ag–Se (2.60 to 2.62 Å long).", "With a least direct gap of only 2.03 eV in r²SCAN+rVV10, the Raman strengths are rough, and in our test a gap of 1.2 eV gave ZnO the wrong strongest line. They grow fast as a gap narrows, so any error in the gap shows in them, and a laser of 2.33 eV that is near the real gap, or above it, gives other strengths, by resonance.", "Polar modes are given at their transverse frequencies, with only the Raman area that is scattered within about 15 cm⁻¹ of those. Their longitudinal and oblique waves scatter at other frequencies, up to 396 cm⁻¹, and are left out of the lines, the total and the shares."]}, "run_times": {"this_property": ["r²SCAN+rVV10 finite-difference Γ-point phonons with their ground state (8 atoms, 105 k-points): 76 s on 16 vCPUs (AMD EPYC).", "r²SCAN DFPT permittivity and Born charges with their ground state (8 atoms, 105 k-points, further k-points of its own for the field's response): 22 s on 16 vCPUs (AMD EPYC).", "r²SCAN DFPT Raman tensors and χ⁽²⁾ with their ground state (8 atoms, 4×4×4 k-mesh, 6×6×6 k-mesh for the density and further k-points of its own for the field's response): 86 s on 16 vCPUs (AMD EPYC).", "Together these used 49 vCPU-minutes."]}}